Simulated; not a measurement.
{"formula": "YCoGe", "space_group": "P4/nmm", "property": "altermagnetism and spin splitting", "method": {"name": "r²SCAN", "program": "dft", "known_error": "Its classing of a given order agreed with a second analysis for all 137 antiferromagnets in our tests, so it is as sure as the calculated order and structure."}, "notes": ["The remaining notes are on the crystal's structure and ground state.", "r²SCAN puts the magnetic metals Cr, Fe and Co too low in energy beside many of their compounds, so one that has been made can seem unstable, most of all where that element is among its competing phases.", "r²SCAN can give a metal moments that are too large, or that the real one lacks, and can choose the wrong order."], "caution": "The crystal's structure or ground state is in some doubt; see the notes after the results.", "structure": {"origin_choice": 2, "cell": {"a": 4.19, "c": 6.354}, "sites": [["Y", "2c", 0.25, 0.25, 0.3051], ["Co", "2a", 0.75, 0.25, 0], ["Ge", "2c", 0.25, 0.25, 0.7968]], "relaxed_in": "r²SCAN", "starting_structure": "a calculated one from the Open Quantum Materials Database"}, "values": {"is_altermagnet": false, "largest_spin_moment_within_a_sphere_μB": 1.4}, "ground_state": {"method": "r²SCAN", "program": "dft", "energy_above_hull_meV_per_atom": 7, "magnetic_order": "antiferromagnetic"}, "notes_on_the_results": {"notes": ["In the calculated order, spins are opposed in 1/4 of the Co–Co pairs at 2.96 Å and in half at 4.19 Å. The real crystal's pattern can be another.", "It isn't an altermagnet, since a translation takes one spin's atoms to the other's, which makes the two spins' bands the same at every k-point. None of the orders that were searched is one.", "The remaining notes are on the crystal's structure and ground state.", "In its magnetic order, a distortion strains the crystal by up to 0.2% and shifts atoms by up to 0.04 Å, which is averaged out in the structure that is given."]}}